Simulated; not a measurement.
{"formula": "NaCaAlF6", "space_group": "P321", "property": "Raman spectrum", "method": {"name": "harmonic modes at Γ, from force constants, Born charges and Raman tensors by perturbation theory in r²SCAN, with Placzek's formula for a powder's areas at 532 nm and 300 K, off resonance", "program": "The DFT code, with our own scripts for the modes, their symmetries and their areas", "known_error": "In our tests on 40 insulators, half of 110 measured Raman lines were met within 1.4%, and nine in ten within 7%; the line of largest area was the one that is measured strongest in 8 of 10 crystals (whose spectra we took from memory), and no efficiency was set against a measured one."}, "notes": ["Strongest means of largest area. Widths aren't calculated, and a narrow line may stand taller.", "Only a few kinds of bond are examined in naming a mode's motion, so it may also stretch others.", "Stability away from Γ wasn't calculated.", "The remaining notes are on the crystal's structure and ground state.", "The gap of a halide in r²SCAN is typically 25 to 35% too narrow, by our tests."], "structure": {"cell": {"a": 8.913, "c": 5.055}, "sites": [["Na", "3e", 0.2877, 0, 0], ["Ca", "3f", 0.6284, 0, 0.5], ["Al", "1b", 0, 0, 0.5], ["Al", "2d", "1/3", "2/3", -0.0004], ["F", "6g", 0.0852, 0.8913, 0.2992], ["F", "6g", 0.1428, 0.5542, 0.2076], ["F", "6g", 0.2248, 0.7492, 0.7919]], "relaxed_in": "r²SCAN", "starting_structure": "a measured one from the Crystallography Open Database"}, "values": {"lines_allowed_by_symmetry": 38, "strongest_line_cm-1": 551, "strongest_line_percent_of_area": 40, "strongest_line_efficiency_1e-9_per_cm_per_sr": 5.0, "total_efficiency_1e-9_per_cm_per_sr": 13, "lines": [{"frequency_cm-1": 58, "symmetry": "A1", "area_percent_of_strongest": 2, "kinetic_energy_and_motion": "F 91%; shifts AlF₆ groups"}, {"frequency_cm-1": 86, "symmetry": "E", "area_percent_of_strongest": "<1", "kinetic_energy_and_motion": "F 79%; turns AlF₆ groups"}, {"frequency_cm-1": 98, "symmetry": "E", "area_percent_of_strongest": 9, "kinetic_energy_and_motion": "F 79%; turns AlF₆ groups"}, {"frequency_cm-1": 112, "symmetry": "E", "area_percent_of_strongest": 3, "kinetic_energy_and_motion": "F 86%; turns AlF₆ groups"}, {"frequency_cm-1": 139, "symmetry": "E", "area_percent_of_strongest": "<1", "kinetic_energy_and_motion": "F 68%, Ca 17%"}, {"frequency_cm-1": 139, "symmetry": "A1", "area_percent_of_strongest": 10, "kinetic_energy_and_motion": "F 40%, Ca 31%, Na 28%"}, {"frequency_cm-1": 150, "symmetry": "E", "area_percent_of_strongest": 4, "kinetic_energy_and_motion": "F 74%"}, {"frequency_cm-1": 196, "symmetry": "E", "area_percent_of_strongest": 1, "kinetic_energy_and_motion": "Ca 50%, F 32%, Na 18%"}, {"frequency_cm-1": 201, "symmetry": "E", "area_percent_of_strongest": 2, "kinetic_energy_and_motion": "F 45%, Na 29%, Ca 26%"}, {"frequency_cm-1": 207, "symmetry": "E", "area_percent_of_strongest": 2, "kinetic_energy_and_motion": "Na 55%, Ca 26%, F 17%"}, {"frequency_cm-1": 212, "symmetry": "A1", "area_percent_of_strongest": 1, "kinetic_energy_and_motion": "F 80%"}, {"frequency_cm-1": 223, "symmetry": "E", "area_percent_of_strongest": "<1", "kinetic_energy_and_motion": "F 53%, Na 34%"}, {"frequency_cm-1": 232, "symmetry": "E", "area_percent_of_strongest": 1, "kinetic_energy_and_motion": "F 57%, Ca 39%"}, {"frequency_cm-1": 246, "symmetry": "E", "area_percent_of_strongest": 1, "kinetic_energy_and_motion": "Na 63%, F 26%"}, {"frequency_cm-1": 246, "symmetry": "A1", "area_percent_of_strongest": 3, "kinetic_energy_and_motion": "F 79%"}, {"frequency_cm-1": 255, "symmetry": "A1", "area_percent_of_strongest": 8, "kinetic_energy_and_motion": "F 65%, Na 34%; bends AlF₆ groups"}, {"frequency_cm-1": 272, "symmetry": "E", "area_percent_of_strongest": "<1", "kinetic_energy_and_motion": "F 80%; bends AlF₆ groups"}, {"frequency_cm-1": 276, "symmetry": "E", "area_percent_of_strongest": 4, "kinetic_energy_and_motion": "F 68%, Ca 17%"}, {"frequency_cm-1": 276, "symmetry": "A1", "area_percent_of_strongest": 2, "kinetic_energy_and_motion": "F 47%, Ca 36%, Na 17%"}, {"frequency_cm-1": 292, "symmetry": "E", "area_percent_of_strongest": 3, "kinetic_energy_and_motion": "F 64%, Ca 18%"}, {"frequency_cm-1": 320, "symmetry": "E", "area_percent_of_strongest": 12, "kinetic_energy_and_motion": "F 93%; bends AlF₆ groups"}, {"frequency_cm-1": 335, "symmetry": "E", "area_percent_of_strongest": 4, "kinetic_energy_and_motion": "F 89%; bends AlF₆ groups"}, {"frequency_cm-1": 352, "symmetry": "E", "area_percent_of_strongest": 2, "kinetic_energy_and_motion": "F 86%; bends AlF₆ groups"}, {"frequency_cm-1": 355, "symmetry": "A1", "area_percent_of_strongest": 4, "kinetic_energy_and_motion": "F 96%; bends AlF₆ groups"}, {"frequency_cm-1": 374, "symmetry": "A1", "area_percent_of_strongest": "<1", "kinetic_energy_and_motion": "F 72%, Al 28%; bends AlF₆ groups"}, {"frequency_cm-1": 394, "symmetry": "E", "area_percent_of_strongest": 7, "kinetic_energy_and_motion": "F 93%; stretches Al–F antisymmetrically"}, {"frequency_cm-1": 398, "symmetry": "E", "area_percent_of_strongest": 2, "kinetic_energy_and_motion": "F 88%; stretches Al–F antisymmetrically"}, {"frequency_cm-1": 403, "symmetry": "E", "area_percent_of_strongest": 14, "kinetic_energy_and_motion": "F 96%; stretches Al–F antisymmetrically"}, {"frequency_cm-1": 416, "symmetry": "A1", "area_percent_of_strongest": 5, "kinetic_energy_and_motion": "F 89%; bends AlF₆ groups"}, {"frequency_cm-1": 431, "symmetry": "E", "area_percent_of_strongest": 16, "kinetic_energy_and_motion": "F 80%, Al 15%; bends AlF₆ groups"}, {"frequency_cm-1": 444, "symmetry": "E", "area_percent_of_strongest": 6, "kinetic_energy_and_motion": "F 87%; bends AlF₆ groups"}, {"frequency_cm-1": 467, "symmetry": "E", "area_percent_of_strongest": 4, "kinetic_energy_and_motion": "F 85%; bends AlF₆ groups"}, {"frequency_cm-1": 551, "symmetry": "A1", "area_percent_of_strongest": 100, "kinetic_energy_and_motion": "F 99%; stretches Al–F symmetrically"}, {"frequency_cm-1": 558, "symmetry": "A1", "area_percent_of_strongest": 3, "kinetic_energy_and_motion": "F 77%, Al 22%; stretches Al–F"}, {"frequency_cm-1": 568, "symmetry": "A1", "area_percent_of_strongest": 1, "kinetic_energy_and_motion": "F 65%, Al 34%; stretches Al–F"}, {"frequency_cm-1": 571, "symmetry": "E", "area_percent_of_strongest": 9, "kinetic_energy_and_motion": "Al 57%, F 43%; stretches Al–F antisymmetrically"}, {"frequency_cm-1": 616, "symmetry": "E", "area_percent_of_strongest": 2, "kinetic_energy_and_motion": "Al 61%, F 37%; stretches Al–F antisymmetrically"}, {"frequency_cm-1": 635, "symmetry": "E", "area_percent_of_strongest": "<1", "kinetic_energy_and_motion": "Al 60%, F 39%; stretches Al–F antisymmetrically"}], "optical_modes_by_where_symmetry_allows_them": {"Raman": "12A1", "infrared": "14A2", "Raman and infrared": "26E"}, "mean_electronic_permittivity": 1.91}, "ground_state": {"method": "r²SCAN", "program": "dft", "energy_above_hull_meV_per_atom": 0, "magnetic_order": "none"}, "notes_on_the_results": {"notes": ["In the vibration at 551 cm⁻¹, with the largest move of an atom taken as 0.1 Å, the first-order changes of length include +0.06 to +0.10 Å for Al–F (1.81 Å long), −0.08 to +0.01 Å for Na–F (2.18 to 2.31 Å long, and changing most at 2.18) and −0.05 to −0.01 Å for Ca–F (2.25 to 2.31 Å long, and changing most at 2.28).", "For the three strongest lines, the sites with at least 15% of the kinetic energy are: F1 (55%), F3 (24%) and F2 (21%) in the A1 line at 551 cm⁻¹; F2 (54%) and F3 (19%) in the E line at 431 cm⁻¹; F2 (47%) and F3 (45%) in the E line at 403 cm⁻¹. An element's sites are numbered in the structure's order.", "Polar modes are given at their transverse frequencies, with only the Raman area that is scattered within about 15 cm⁻¹ of those. Their longitudinal and oblique waves scatter at other frequencies, up to 675 cm⁻¹, and are left out of the lines, the total and the shares."]}, "run_times": {"this_property": ["r²SCAN DFPT Γ-point phonons, permittivity and Born charges with their ground state (27 atoms, 36 k-points, further k-points of its own for the field's response): 2.9 min on 4 vCPUs (Intel Xeon 6975P-C).", "r²SCAN DFPT Raman tensors and χ⁽²⁾ with their ground state (27 atoms, 12 k-points, 36-point k-mesh for the density and further k-points of its own for the field's response): 79 s on 16 vCPUs (Intel Xeon).", "Together these used 33 vCPU-minutes."]}}